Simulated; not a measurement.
{"reaction": "[Au(NO₃)(H₂O)] + NO₃⁻ ⇌ [Au(NO₃)₂]⁻ + H₂O", "what": "Binding of NO₃⁻, to give Au(I) with 2 × nitrate, at a net charge of −1", "ligand": {"name": "nitrate", "as_a_neutral_molecule": "HNO₃", "SMILES_without_its_movable_protons,_and_with_its_donors_numbered": "[O-:1][N+]([O-:2])=[O:3]"}, "about": "An equilibrium in water at 25 °C and infinite dilution, of the sort that decides what wet etches, cleans and polishes dissolve and keep in solution. A complex here has one central atom, and is given in its lowest form found, with whatever number of bound waters that has. Ions and ligands are crossed to fill series, so many of these species would really precipitate, polymerise or react further, or form too slowly to be seen, and none of that is considered.", "series": ["Binding of NO₃⁻, to give M(I) with 2 × nitrate, at a net charge of −1", "Binding of L, with a charge of −1, to give Au(I) with 2 × L, at a net charge of −1", "Binding of NO₃⁻, to give Au(I) with n × nitrate, at a net charge of +1 − n"], "method": {"solvent": "There are two models of the water, both inside a continuum. The fuller one gives each solute 12 explicit outer waters, beyond any that are bound to its centre. The other has no outer waters. The continuum has no hydrogen bonds, and hydrates small or highly charged ions too weakly, so without outer waters a reaction that neutralises charge is often too favourable by many powers of ten.", "structures": "The learned potential OrbMol-v2, with a cheap continuum and corrections from DFT, searched the number of bound waters, the donors, the protons' places, the shape and the conformation. The lowest forms were then relaxed in B3LYP-D4 by PySCF, in C-PCM water with SMD's radii, with def2-SVP on H to F, def2-TZVP on heavier atoms (less the main groups' f functions), and diffuse functions on N, chalcogens and halogens. They were ranked by their free energy in ωB97M-V, the main method, less 8 kJ/mol for each bound water, which is our estimate of its gain from outer waters. The lowest was given outer waters, as were any close second and any likely form with one or two more bound waters, which may last only among outer ones. The lowest of those was then taken, by that method and the potential's vibrations, or by DFT's own where those were in doubt. It's used in every method. The model with no outer waters uses the form from which that cluster was begun, which needn't be its own lowest. Except under its clusters, a species is described below as it is with no outer waters.", "outer_waters": "The learned potential searched about 250 arrangements of the outer waters on that form, and B3LYP-D4 relaxed the whole of the likeliest cluster in which the solute keeps its protons and ligands. Its vibrations are from one-sided differences of DFT's forces, less the potential's estimate of their anharmonic error. A solute X has the chemical potential of X(H₂O)₁₂, less that of (H₂O)₁₂ at a twelfth of the liquid's concentration. One minimum so stands for the liquid's many arrangements. Bound waters may come off as it relaxes, which leaves more than 12 outer ones, and those further ones are subtracted at water's own chemical potential. The solute's conformation isn't searched again among the waters, so it may keep an inner hydrogen bond that they would really open. A free ligand, or an ion with only water's ligands, usually has the mean of two or three independent searches. Any CCSD(T) value with outer waters is ωB97M-V's, plus what CCSD(T) changes in the reaction without them, in which each proton is for this counted as H₃O⁺ less H₂O. There is none if a species has another form among the waters.", "free_energies": "All methods share the terms for nuclear motion: a rigid rotor with B3LYP-D4's unscaled harmonic vibrations, from differences of its forces, with Grimme's free-rotor entropy for modes under about 100 cm⁻¹. Small imaginary wavenumbers, which waters' nearly free turns often give, count as real. The terms include the spin's multiplicity and the symmetry number, which for a complex and its clusters is that of its donors on the nearest ideal polyhedron, halved if it's chiral and its ligand isn't. A linear complex has the whole molecule's, if that is larger. Other forms, conformers and orbital degeneracy aren't counted. Solutes are at 1 mol/L, and water is the pure liquid.", "energies": "Final energies are single points by PySCF, in the def2-TZVPD basis with density fitting, in SMD's continuum of water at 25 °C, with SMD18's radii for Br and I and at least 2 Å for each metal. Elements past Kr have def2's scalar-relativistic core potentials, and there is no other relativity, no spin–orbit coupling and no counterpoise correction. The second continuum is C-PCM, with 1.2 times the van der Waals radii (1.32 Å for H, and at least 2.4 Å for metals) and no surface tensions. The values in a vacuum are on the same structures. There most ions with two or more negative charges don't bind their last electrons, which only the basis holds in. CCSD(T) is a composite estimate of its basis limit in a vacuum, with ωB97M-V's solvation energy added: Hartree–Fock in quadruple zeta, MP2's correlation extrapolated from triple and quadruple zeta (both by PySCF), and Psi4's DLPNO-CCSD(T) less its local MP2 in triple zeta, with its normal cut-offs, but for a tight one on pairs and looser ones on triples. The bases are jun-cc-pV(n+d)Z for H, B to F and Al to Cl, cc-pwCVnZ for the d block, and aug-cc-pwCVnZ less its highest diffuse shell for the heavier p block, with core potentials from Cu on. The d block's outer cores and the heavier p block's d shells are correlated, and other cores are frozen. On 14 small reactions of ours, the local approximation was 0.014 eV (0.6% of their mean size) from canonical CCSD(T) on average, and at most 0.04 eV (3%), and bound every complex a little too weakly.", "water": "With outer waters, a water molecule's chemical potential is the step from (H₂O)₁₂ to (H₂O)₁₃, by the means of about 16 searches of each. Without them, it's that of one molecule in the continuum, at 55.34 mol/L.", "properties": "Charges, spins and Wiberg's bond orders are of ωB97M-V's orbitals in SMD, in intrinsic atomic orbitals that are built on the free atoms' Hartree–Fock orbitals. The frontier levels are that calculation's too, where the lowest empty one is often a diffuse state, and the dipole is about the centre of mass.", "tests": "Of 464 species that were searched again with twice the starts, 13 came out over 14 kJ/mol lower with outer waters, which is 2.5 powers of ten in a constant, and 13 as much higher. The largest fall was 25 kJ/mol. Of 925 searches of outer waters on ions that had several, 1 ended over 25 kJ/mol above their middle one, or the lower of two. Such a stray is left out, but wouldn't be noticed in a complex with a ligand, which nearly always has only one. In 189 reactions with no outer waters, ωB97M-V/def2-QZVPPD was 2.9 kJ/mol from the main method on average (4.2% of their free energies' mean size). In 189 reactions with no outer waters, ωB97M-V by Psi4 was 0.9 kJ/mol from the main method on average (1.3% of their free energies' mean size).", "runs": "The runs below include those on rival forms, whose warnings needn't apply to the forms that are used."}, "results": [{"model": "with 12 outer waters", "equation": "[Au(NO₃)(H₂O)] + NO₃⁻ ⇌ [Au(NO₃)₂]⁻ + H₂O", "known_error": "Against 553 binding constants that were measured, or follow from measured constants, ωB97M-V's values with 12 outer waters were 2.5 powers of ten off on average (50% of their mean size), with a mean error of +1.8. The other methods' average misses were: PBE0-D3(BJ) 3.3, r²SCAN-D4 2.9, CCSD(T) 2.5 (on 131). Between like-charged cases that differ only in the ion or the ligand, the 2741 changes were off by 67% of their measured mean size, and 92% of the 1754 of a power of ten or more had the right sign. Within one oxidation state, the 2708 changes were off by 67% of their measured mean size, and 92% of the 1736 of a power of ten or more had the right sign. The check of ωB97M-V, whose marks were 2 powers of ten, 50% and 85%, was missed. For the 270 with a ligand that we class, like this one, as binding by one donor, the mean error was +0.3, with a standard deviation of 1.9. For the 16 with this case's charges, the mean error was −0.1, with a standard deviation of 2.0. For the 27 with this ligand, the mean error was +0.6, with a standard deviation of 1.5. Too few have this ion to give an error for those.", "scatter": "Independent searches of one solute's outer waters scatter by about 6 kJ/mol, which here is a standard deviation of about 1.5 in the value.", "log₁₀ K of binding": {"ωB97M-V": -3.2, "PBE0-D3(BJ)": -4.0, "r²SCAN-D4": -3.3, "CCSD(T)": -2.3}, "agreement": "The 4 methods agree in sign, and span 1.7, or 53% of ωB97M-V's value. They share the structures and the model of the water, whose errors aren't in that spread."}, {"model": "with no outer waters", "equation": "[Au(NO₃)(H₂O)] + NO₃⁻ ⇌ [Au(NO₃)₂]⁻ + H₂O", "known_error": "Against 553 binding constants that were measured, or follow from measured constants, ωB97M-V's values with no outer waters were 9.3 powers of ten off on average (185% of their mean size), with a mean error of +9.3. The other methods' average misses were: PBE0-D3(BJ) 10.0, r²SCAN-D4 10.1, LC-ωPBE-D3(BJ) 10.4, CCSD(T) 9.1 (on 188). Between like-charged cases that differ only in the ion or the ligand, the 2741 changes were off by 121% of their measured mean size, and 93% of the 1754 of a power of ten or more had the right sign. Within one oxidation state, the 2708 changes were off by 120% of their measured mean size, and 93% of the 1736 of a power of ten or more had the right sign. The check of ωB97M-V, whose marks were 2 powers of ten, 50% and 85%, was missed. For the 270 with a ligand that we class, like this one, as binding by one donor, the mean error was +6.9, with a standard deviation of 5.1. For the 16 with this case's charges, the mean error was +8.7, with a standard deviation of 4.2. For the 27 with this ligand, the mean error was +2.0, with a standard deviation of 1.7. Too few have this ion to give an error for those.", "log₁₀ K of binding": {"ωB97M-V": 1.1, "PBE0-D3(BJ)": 1.4, "r²SCAN-D4": 2.8, "LC-ωPBE-D3(BJ)": 0.9, "CCSD(T)": 2.0}, "agreement": "The 5 methods agree in sign, and span 1.9, or 173% of ωB97M-V's value. They share the structures and the model of the water, whose errors aren't in that spread.", "in_another_continuum": {"ωB97M-V in C-PCM": 3.6}}], "free_energy's_parts_kJ_per_mol": {"ωB97M-V energy in a vacuum": -172.6, "ωB97M-V SMD solvation": 153.7, "B3LYP-D4 nuclear motion, with spin and symmetry": 12.5, "total with no outer waters": -6.5, "ωB97M-V change to the model with outer waters": 24.6, "total with 12 outer waters": 18.1}, "species": [{"species": "[Au(NO₃)(H₂O)]", "spin": "singlet", "coordination_number": 2, "shape": "linear", "opposite_each_other": ["H₂O and O of NO₃"], "bonds_to_the_centre": [{"donor": "O of NO₃", "B3LYP-D4_lengths_Å": [2.046], "ωB97M-V_bond_orders": [0.35]}, {"donor": "H₂O", "B3LYP-D4_lengths_Å": [2.078], "ωB97M-V_bond_orders": [0.3]}], "ωB97M-V_charges_e": {"Au": 0.59, "NO₃": -0.77, "H₂O": 0.19}, "most_positive_proton": {"on": "O", "ωB97M-V_charge_e": 0.455, "B3LYP-D4_bond_length_Å": 0.975}, "ωB97M-V_levels_eV": {"highest filled": -9.849, "lowest empty": 0.547}, "ωB97M-V_dipole_D": 13.67, "ωB97M-V_SMD_solvation_energy_kJ_per_mol": -94.8, "CCSD_T1_diagnostic": 0.0177, "B3LYP-D4_zero_point_energy_kJ_per_mol": 107.1, "symmetry_number": 1, "searched": {"relaxations by the learned potential": 176, "constitutions ranked by DFT": 8, "forms that DFT began to relax": 9}, "its_clusters_with_outer_waters": [{"hydrogen_bonds_given_to_the_outer_waters": 2, "hydrogen_bonds_taken_from_them": 3, "ωB97M-V_charge_on_them_e": 0.14, "B3LYP-D4_bonds_to_the_centre_Å": {"O of NO₃": [2.057], "H₂O": [2.047]}, "ωB97M-V_chemical_potential_less_that_with_no_outer_waters_kJ_per_mol": -6.3}]}, {"species": "NO₃⁻", "spin": "singlet", "ωB97M-V_most_negative_donor's_charge_e": -0.6, "ωB97M-V_levels_eV": {"highest filled": -9.76, "lowest empty": 1.329}, "ωB97M-V_dipole_D": 0.0, "ωB97M-V_SMD_solvation_energy_kJ_per_mol": -255.6, "CCSD_T1_diagnostic": 0.0188, "B3LYP-D4_zero_point_energy_kJ_per_mol": 36.6, "symmetry_number": 6, "searched": {"relaxations by the learned potential": 132, "constitutions ranked by DFT": 1, "forms that DFT began to relax": 1}, "its_clusters_with_outer_waters": [{"hydrogen_bonds_given_to_the_outer_waters": 0, "hydrogen_bonds_taken_from_them": 5, "ωB97M-V_charge_on_them_e": -0.22, "ωB97M-V_chemical_potential_less_that_with_no_outer_waters_kJ_per_mol": 8.0}, {"hydrogen_bonds_given_to_the_outer_waters": 0, "hydrogen_bonds_taken_from_them": 5, "ωB97M-V_charge_on_them_e": -0.22, "ωB97M-V_chemical_potential_less_that_with_no_outer_waters_kJ_per_mol": 6.3}, {"hydrogen_bonds_given_to_the_outer_waters": 0, "hydrogen_bonds_taken_from_them": 6, "ωB97M-V_charge_on_them_e": -0.24, "ωB97M-V_chemical_potential_less_that_with_no_outer_waters_kJ_per_mol": 8.5}]}, {"species": "[Au(NO₃)₂]⁻", "spin": "singlet", "coordination_number": 2, "shape": "linear", "bonds_to_the_centre": [{"donor": "O of NO₃", "B3LYP-D4_lengths_Å": [2.052, 2.053], "ωB97M-V_bond_orders": [0.33, 0.33]}], "ωB97M-V_charges_e": {"Au": 0.57, "NO₃, on average": -0.79}, "ωB97M-V_levels_eV": {"highest filled": -9.573, "lowest empty": 0.5}, "ωB97M-V_dipole_D": 4.03, "ωB97M-V_SMD_solvation_energy_kJ_per_mol": -165.9, "CCSD_T1_diagnostic": 0.0189, "B3LYP-D4_zero_point_energy_kJ_per_mol": 82.0, "symmetry_number": 2, "searched": {"relaxations by the learned potential": 264, "constitutions ranked by DFT": 6, "forms that DFT began to relax": 9}, "B3LYP-D4_harmonic_wavenumbers_cm⁻¹": "11 48 51 102 140 171 188 289 333 725 736 783 790 807 808 1029 1040 1301 1317 1518 1520", "B3LYP-D4_atoms_Å": "Au 0.000 0.000 0.000; O 1.201 0.113 -1.661; N 0.806 -0.430 -2.782; O -0.281 -1.000 -2.833; O 1.572 -0.328 -3.737; O -2.740 -0.956 0.834; N -2.222 -0.488 1.845; O -1.013 0.006 1.785; O -2.772 -0.450 2.943", "its_clusters_with_outer_waters": [{"hydrogen_bonds_given_to_the_outer_waters": 0, "hydrogen_bonds_taken_from_them": 5, "ωB97M-V_charge_on_them_e": -0.18, "B3LYP-D4_bonds_to_the_centre_Å": {"O of NO₃": [2.053, 2.055]}, "ωB97M-V_chemical_potential_less_that_with_no_outer_waters_kJ_per_mol": 16.9}], "the_first_cluster's_B3LYP-D4_atoms_Å": "Au 0.000 0.000 0.000; O 1.563 0.310 -1.295; N 1.386 1.008 -2.372; O 0.291 1.508 -2.611; O 2.367 1.133 -3.113; O -2.826 -1.119 0.009; N -2.566 -0.808 1.171; O -1.401 -0.316 1.470; O -3.364 -0.935 2.099; O -0.187 1.949 -5.457; H -0.054 2.013 -4.493; H 0.685 1.627 -5.785; O 2.260 0.729 -6.095; H 2.421 0.624 -5.142; H 1.893 -0.134 -6.395; O -1.104 -3.157 -1.292; H -1.655 -2.472 -0.874; H -0.304 -3.228 -0.717; O 4.465 -0.645 -2.343; H 3.839 0.054 -2.621; H 5.073 -0.748 -3.092; O 3.270 -4.545 -4.151; H 3.125 -3.888 -3.425; H 4.062 -4.235 -4.616; O 0.211 -2.069 -3.455; H -0.335 -2.447 -2.723; H 0.351 -2.808 -4.096; O 2.626 -2.704 -2.219; H 3.295 -1.978 -2.238; H 1.824 -2.340 -2.667; O 0.854 -3.937 -5.398; H 1.751 -4.173 -5.066; H 0.991 -3.212 -6.047; O -1.154 -0.689 -5.457; H -0.752 -1.080 -4.646; H -0.912 0.265 -5.432; O 0.939 -1.598 -6.941; H 0.094 -1.279 -6.525; H 0.770 -1.623 -7.896; O 1.298 -3.366 0.091; H 1.870 -3.090 -0.668; H 1.376 -2.649 0.738; O -2.408 -0.112 4.717; H -3.169 -0.249 5.300; H -2.727 -0.381 3.833"}], "run_times": ["a search by a learned potential (OrbMol-v2, with a cheap continuum), with single points and forces by B3LYP-D4 in C-PCM water in PySCF (14 atoms): 148 s on 8 vCPUs (AMD EPYC).", "relaxation of the likeliest forms by B3LYP-D4 in C-PCM water, in PySCF, 2 runs (11 to 15 atoms): 323 to 377 s each on 8 vCPUs (AMD EPYC, Intel Xeon).", "a search by a learned potential (OrbMol-v2, with a cheap continuum), with single points by B3LYP-D4 in C-PCM water in PySCF, 2 runs (3 to 4 atoms): 18 to 36 s each on 8 vCPUs (AMD EPYC).", "relaxation of the likeliest forms by B3LYP-D4 in C-PCM water, in PySCF, 2 runs (3 to 4 atoms): 17 to 21 s each on 4 vCPUs (AMD EPYC).", "vibrations by B3LYP-D4 in C-PCM water, in PySCF, 4 runs (3 to 9 atoms): 5 to 232 s each on 4 vCPUs (AMD EPYC, Intel Xeon).", "def2-TZVPD single points in PySCF, in four functionals in SMD water, and in ωB97M-V also in C-PCM and a vacuum, 4 runs (3 to 9 atoms): 11 to 230 s each on 4 vCPUs (AMD EPYC).", "a search for forms with more bound waters by a learned potential (OrbMol-v2, with a cheap continuum), with single points by B3LYP-D4 in C-PCM water in PySCF, 2 runs (11 to 12 atoms): 28 to 38 s each on 8 vCPUs (AMD EPYC, Intel Xeon).", "a search of outer waters by a learned potential (OrbMol-v2, with a cheap continuum), 5 runs (40 to 45 atoms): 620 to 879 s each on 32 vCPUs (AMD EPYC).", "relaxation with outer waters by B3LYP-D4 in C-PCM water, in PySCF, 5 runs (40 to 45 atoms): 320 to 703 s each on 16 vCPUs (AMD EPYC, Intel Xeon).", "vibrations with outer waters by B3LYP-D4 in C-PCM water, in PySCF, 6 runs (40 to 45 atoms): 1,091 to 1,996 s each on 32 vCPUs (AMD EPYC, Intel Xeon).", "def2-TZVPD single points in PySCF, in three functionals in SMD water, 2 runs (44 to 45 atoms): 614 to 875 s each on 16 vCPUs (AMD EPYC).", "def2-TZVPD single points in PySCF, in three functionals in SMD water, 3 runs (40 atoms): 1,095 to 1,129 s each on 8 vCPUs (Intel Xeon).", "a search by a learned potential (OrbMol-v2, with a cheap continuum), with single points and forces by B3LYP-D4 in C-PCM water in PySCF (15 atoms): 215 s on 16 vCPUs (AMD EPYC)."]}